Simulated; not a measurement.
{"kind": "a ferroelectric domain wall's energy and its barrier to moving", "material": "ZnO", "phase": "wurtzite (P6₃mc), whose non-polar parent has flat hexagonal layers. That phase is assumed, and needn't be the stable one, nor switch in practice", "condition": "on its own relaxed lattice", "wall": "180° wall on (31-40), an IDB* with a kink every 3½ cells, whose step moves those kinks", "method": "Plane-wave PAW DFT at 0 K, with no applied field and no zero-point energy, in our DFT code, whose builds are named with the runs below. The main method is r²SCAN+rVV10, on whose forces the structures were relaxed. The periodic cell has 140 sites and two walls, and is 27 Å long. Its first two vectors are the single domain's, and its third was free. The two domains were joined at a plane and relaxed, from 3 starts. The learned potential PET-MAD then relaxed 15 shaken or shifted copies of one wall, and DFT tried 1 of the other forms that it found. The step is a climbing elastic band of 7 images, on which one wall moves by 0.77 Å to its next like place, everywhere at once. PET-MAD relaxed 4 starting paths, and DFT 2 of them, with steps that the potential proposed. All that was done again in r²SCAN and PBEsol, each from its own relaxed crystal. The values in LDA and HSE06 are single points on the main method's structures, stretched to each one's own lattice, which tend to agree better than separate relaxations would. Our DFT code's energies are on a 4×2×1 k-mesh through Γ, where the relaxations had it shifted, at a cutoff of 540 eV (510 in HSE06). Its search for lower electronic states was on for each of those points, which were closed shells, without spin. A real wall moves far more easily, by small nuclei and with the help of heat.", "numerical_checks": "In a few early wurtzites and PbTiO₃, VASP's wall energies and barriers on the same structures lay within 3% of these. In 19 walls a search three times as wide changed no energy by over 0.1%, and lowered no barrier by over 3.4 mJ/m² (7%). In short cells of 17 wurtzites and PbTiO₃ the RPA's wall energies lay 3 to 14% over r²SCAN's, and its barriers within 9%. In AgI, CuI and CuBr its energies were 25 to 290% higher, and its barriers up to 41%. In nine fluorites its energies lay within 3%, but for the Pbca wall's, which were about 10 mJ/m² (35 to 71%) lower, and its barriers were up to 54% higher. In longer cells GaN's values moved by under 1%, and the energy and barrier of PbTiO₃'s 90° wall by 1.5 and 11%.", "series": ["Domain walls in ZnO, on its own relaxed lattice, changing the wall", "The 180° wall on (31-40), an IDB* with a kink every 3½ cells, whose step moves those kinks, in bulk ZnO that is strained across its polar axis, changing the biaxial strain", "The 180° wall on (31-40), an IDB* with a kink every 3½ cells, whose step moves those kinks, in crystals of the wurtzite family on their own lattices, changing the crystal"], "lab_check": "No measured barrier or binding energy was found, nor any directly measured wall energy, so those are unchecked. The main method met five of six marks on walls' structure and gap, which were set beforehand. At GaN's (10-10) wall one domain's Ga layers lie 7.5 pm along c from the other's N layers, against a measured 8 ± 1 (7% less), and the wall expands by 4.7 pm, against 0 ± 4, which is the miss (1.7% of the planes' spacing; Labat et al., doi:10.1021/acsnano.5b03857). That plane is lower than (11-20), as is seen. The gap there is unchanged within 0.4%, where luminescence suggests a fall of 0.55% (arXiv:1607.04036). That met its mark only barely, so small changes of a gap shouldn't be trusted. In GaN with 31% Sc, the steps between facing columns are 2% larger for the metals, and 15% smaller for N, than those imaged in a film that its authors modelled at that share (arXiv:2312.08645).", "wall_energy_mJ_per_m2": {"r²SCAN+rVV10": 204.5, "r²SCAN": 185.1, "PBEsol": 178.6, "LDA": 207.5, "HSE06": 161.0}, "barrier_to_one_step_mJ_per_m2": {"r²SCAN+rVV10": 65.0, "r²SCAN": 64.1, "PBEsol": 63.6, "LDA": 70.6, "HSE06": 64.2}, "agreement": "The methods agree on the sign of the wall's energy, and span 22% of the largest value. The methods agree on the sign of the barrier, and span 10% of the largest value.", "frame": "The wall lies in the xy plane, with the domain A above it and B below, and a step moves it upwards, so that B grows. From the non-polar parent, A's cations are shifted against its anions towards +x, and B's towards −x, and at a 90° wall both towards +z as well. A row is a line of atoms along x.", "in_r²SCAN+rVV10": {"single_domain": {"lattice_Å": {"a": 3.226, "c": 5.195}, "change_of_polarisation_as_the_wall_passes_by_Berry_phases_µC_per_cm2": 170.3}, "expansion_across_the_wall_pm": 7, "offset_of_A's_cation_lattice_from_B's_along_x_and_y_pm": [69, -1], "rows_across_the_wall": {"columns": "element, height above the wall (Å), shift along x (Å) from the middle of its three anions in the basal plane and the two along c", "rows": ["Zn -6.3 -0.625", "Zn -6.1 -0.625", "Zn -5.6 -0.625", "Zn -5.3 -0.625", "Zn -4.8 -0.628", "Zn -4.5 -0.624", "Zn -4.0 -0.630", "Zn -3.7 -0.627", "Zn -3.2 -0.629", "Zn -3.0 -0.620", "Zn -2.5 -0.622", "Zn -2.2 -0.612", "Zn -1.7 -0.474", "Zn -1.4 -0.614", "Zn -0.9 -0.474", "Zn -0.6 -0.466", "Zn -0.1 -0.467", "Zn 0.1 0.467", "Zn 0.6 0.466", "Zn 0.9 0.474", "Zn 1.4 0.614", "Zn 1.7 0.474", "Zn 2.2 0.612", "Zn 2.5 0.622", "Zn 3.0 0.620", "Zn 3.2 0.629", "Zn 3.7 0.627", "Zn 4.0 0.630", "Zn 4.5 0.624", "Zn 4.8 0.628", "Zn 5.3 0.624", "Zn 5.6 0.625", "Zn 6.1 0.626", "Zn 6.3 0.625", "Zn 6.8 0.625"]}, "bonds_and_charges": {"about": "An ion's neighbours are the counter-ions within 1.27 times the mean of its three shortest bonds.", "in_a_domain": {"Zn": {"ions_by_number_of_neighbours": {"4": 2}, "shortest_mean_longest_bond_Å": [1.964, 1.967, 1.972], "least_and_most_Bader_charge": [1.29, 1.29]}, "O": {"least_and_most_Bader_charge": [-1.29, -1.29]}}, "within_2.9_Å_of_the_wall": {"Zn": {"ions_by_number_of_neighbours": {"4": 14}, "shortest_mean_longest_bond_Å": [1.931, 1.966, 2.029], "least_and_most_Bader_charge": [1.29, 1.29]}, "O": {"least_and_most_Bader_charge": [-1.3, -1.29]}}, "the_same_at_the_top_of_the_step": {"Zn": {"ions_by_number_of_neighbours": {"3": 1, "4": 14}, "shortest_mean_longest_bond_Å": [1.915, 1.963, 2.115], "least_and_most_Bader_charge": [1.28, 1.3]}, "O": {"least_and_most_Bader_charge": [-1.3, -1.29]}}}, "step": {"wall's_area_in_the_cell_Å2": 60.4, "images'_energies_meV": [0, 84, 206, 245, 230, 245, 158, 45, 0], "share_of_the_step's_dipole_by_formal_charges": [0.0, 0.12, 0.25, 0.35, 0.55, 0.64, 0.82, 0.92, 1.0], "furthest_move": "Zn, by 0.61 Å", "order": "The cell's 2 moving rows go one after another.", "field_that_would_tilt_every_image_below_the_start_to_first_order_MV_per_cm": 17.0}}, "in_r²SCAN": {"lattice_Å": {"a": 3.236, "c": 5.211}, "change_of_polarisation_as_the_wall_passes_by_Berry_phases_µC_per_cm2": 169.3}, "in_PBEsol": {"lattice_Å": {"a": 3.23, "c": 5.213}, "change_of_polarisation_as_the_wall_passes_by_Berry_phases_µC_per_cm2": 170.6}, "band_edges": {"about": "On the k-mesh, with the potentials lined up in the middles of the domains.", "r²SCAN+rVV10": {"gap_of_a_single_domain_eV": 1.214, "gap_of_the_cell_with_walls_eV": 1.207, "shifts_of_its_valence_and_conduction_edges_eV": [0.03, 0.03]}, "HSE06": {"gap_of_a_single_domain_eV": 2.524, "gap_of_the_cell_with_walls_eV": 2.526, "shifts_of_its_valence_and_conduction_edges_eV": [0.03, 0.03]}}, "structure_in_r²SCAN+rVV10": {"about": "The atoms within 5.5 Å of the plane where the domains were joined, in Å.", "cell": [[5.195, 0.0, 0.0], [0.0, 11.631, 0.0], [0.001, 6.697, 27.268]], "atoms": ["Zn -0.347 0.354 -5.324", "O 2.875 0.354 -5.328", "Zn 2.248 2.145 -4.824", "O 0.277 2.147 -4.818", "Zn -0.346 8.851 -4.549", "O 2.876 8.849 -4.553", "Zn 2.247 -0.993 -4.046", "O 0.277 -0.990 -4.038", "Zn -0.348 5.724 -3.784", "O 2.875 5.719 -3.785", "Zn 2.248 7.505 -3.265", "O 0.278 7.509 -3.258", "Zn -0.343 2.591 -3.005", "O 2.879 2.594 -3.016", "Zn 2.253 4.377 -2.487", "O 0.281 4.380 -2.492", "Zn -0.338 -0.541 -2.219", "O 2.882 -0.546 -2.236", "Zn 2.288 1.242 -1.750", "O 0.261 1.246 -1.733", "Zn -0.339 7.964 -1.441", "O 2.882 7.956 -1.456", "Zn 2.289 9.741 -0.962", "O 0.263 9.746 -0.946", "Zn -0.304 4.857 -0.697", "O 2.862 4.838 -0.694", "Zn 2.294 6.609 -0.175", "O 0.265 6.623 -0.162", "Zn 0.301 1.699 0.176", "O 2.329 1.685 0.163", "Zn 2.899 3.451 0.697", "O -0.268 3.470 0.694", "Zn 0.306 10.198 0.964", "O 2.332 10.192 0.949", "Zn 2.933 0.344 1.442", "O -0.288 0.352 1.458", "Zn 0.307 7.066 1.751", "O 2.333 7.062 1.734", "Zn 2.932 8.849 2.223", "O -0.288 8.854 2.240", "Zn 0.341 3.931 2.487", "O 2.313 3.928 2.492", "Zn 2.937 5.717 3.004", "O -0.285 5.714 3.016", "Zn 0.346 0.802 3.267", "O 2.317 0.798 3.260", "Zn 2.943 2.583 3.783", "O -0.281 2.588 3.784", "Zn 0.347 9.301 4.050", "O 2.317 9.298 4.041", "Zn 2.941 11.088 4.553", "O -0.281 11.090 4.557", "Zn 0.347 6.164 4.823", "O 2.317 6.162 4.817", "Zn 2.941 7.954 5.329", "O -0.281 7.954 5.333"]}, "run_times": ["r²SCAN+rVV10 relaxation of the unit cell in our DFT code, with starts or steps proposed by the learned potential PET-MAD, and its Berry phases (4 atoms): 22 s on 8 vCPUs (AMD EPYC).", "r²SCAN+rVV10 relaxations and elastic bands of a clean wall in our DFT code, with starts or steps proposed by the learned potential PET-MAD (140 atoms): 2,413 s on 8 vCPUs (AMD EPYC).", "r²SCAN+rVV10 single points in our DFT code, with a search for lower electronic states (140 atoms): 223 s on 8 vCPUs (AMD EPYC).", "LDA relaxation of the unit cell in our DFT code, with starts or steps proposed by the learned potential PET-MAD, and its Berry phases (4 atoms): 22 s on 8 vCPUs (AMD EPYC).", "LDA single points in our DFT code, with a search for lower electronic states (140 atoms): 152 s on 8 vCPUs (AMD EPYC).", "HSE06 relaxation of the unit cell in our DFT code, with starts or steps proposed by the learned potential PET-MAD (4 atoms): 25 s on 8 vCPUs (AMD EPYC).", "HSE06 single points in our DFT code, with a search for lower electronic states (140 atoms): 70 s on one H200.", "r²SCAN relaxation of the unit cell in our DFT code, with starts or steps proposed by the learned potential PET-MAD, and its Berry phases (4 atoms): 23 s on 8 vCPUs (AMD EPYC).", "r²SCAN relaxations and elastic bands of a clean wall in our DFT code, with starts or steps proposed by the learned potential PET-MAD (140 atoms): 2,416 s on 8 vCPUs (AMD EPYC).", "r²SCAN single points in our DFT code, with a search for lower electronic states (140 atoms): 153 s on 8 vCPUs (AMD EPYC).", "PBEsol relaxation of the unit cell in our DFT code, with starts or steps proposed by the learned potential PET-MAD, and its Berry phases (4 atoms): 19 s on 8 vCPUs (AMD EPYC).", "PBEsol relaxations and elastic bands of a clean wall in our DFT code, with starts or steps proposed by the learned potential PET-MAD (140 atoms): 2,560 s on 8 vCPUs (AMD EPYC).", "PBEsol single points in our DFT code, with a search for lower electronic states (140 atoms): 167 s on 8 vCPUs (AMD EPYC)."]}